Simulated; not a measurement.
{"formula": "YInO3", "space_group": "P6_3cm", "property": "self-trapping of a carrier as a small polaron", "of": {"carrier": "electron"}, "method": {"name": "r²SCAN supercell at one k-point, searched from several distortions in PBEsol, with the carrier's self-interaction avoided by taking its energy from an orbital of the distorted, neutral cell and its forces from a run with a twentieth of it", "program": "VASP 6.6.1, with our DFT code for the permittivities", "known_error": "In 34 cases in oxides and halides, of which only three were free holes, it agreed with measurement on whether a carrier traps itself."}, "notes": ["A starting distortion around a single atom was calculated for In, and for no other element.", "Only a few of the crystal's bonds and sites were distorted, so a trap elsewhere isn't ruled out.", "The remaining notes are on the crystal's structure and ground state.", "The gap in r²SCAN is typically 20 to 30% too narrow, by our tests."], "caution": "The crystal's structure or ground state is in some doubt; see the notes after the results.", "values": {"trapping_energy_eV": 0.0}, "structure": {"cell": {"a": 6.288, "c": 12.27}, "sites": [["Y", "2a", 0, 0, 0], ["Y", "4b", "1/3", "2/3", 0.0356], ["In", "6c", 0.3334, 0, 0.2702], ["O", "2a", 0, 0, 0.3022], ["O", "4b", "1/3", "2/3", 0.2422], ["O", "6c", 0.3059, 0, 0.0991], ["O", "6c", 0.3622, 0, 0.4397]], "relaxed_in": "r²SCAN", "starting_structure": "a measured one from the Crystallography Open Database"}, "ground_state": {"method": "r²SCAN", "program": "our DFT code", "energy_above_hull_meV_per_atom": 4, "magnetic_order": "none"}, "notes_on_the_results": {"notes": ["The supercell has 90 atoms, and its images lie 10.9 Å apart. In that cell, at one mean-value k-point, away from Γ, VASP relaxed two starting distortions with PBEsol, in which none bound the electron, and then the likeliest of them with r²SCAN. In r²SCAN, at that k-point, the undistorted cell's lowest empty orbital is 53% on O, 38% on In and 9% on Y, counting only what lies within spheres about the atoms, which would miss much of it if it is s-like.", "No self-trapped electron was found. From the likeliest starting structure it spread too far to count as localised in both functionals, even when the forces that it exerts on the atoms were artificially increased. So the trapping energy is given as 0. A large polaron, wider than the cell, isn't ruled out.", "The remaining notes are on the crystal's structure and ground state.", "Learned potentials relaxed some other structures of this formula and put them higher, and DFT didn't calculate them, so one may still be lower."]}, "run_times": {"this_property": ["Our DFT code, r²SCAN single point (30 atoms, 32 k-points): 22 s on 4 vCPUs (Intel Xeon 6975P-C).", "Our DFT code, r²SCAN DFPT Γ-point phonons, permittivity and Born charges with their ground state (30 atoms, 75 k-points, further k-points of its own for the field's response): 14 min on 4 vCPUs (Intel Xeon Platinum 8375C).", "pydefect, finite-size charge corrections: 3 s on 4 vCPUs (Intel Xeon)."]}}